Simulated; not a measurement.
{"formula": "TaNb3Ga2", "space_group": "Cmmm", "property": "Bader charges", "method": {"name": "r²SCAN, with Bader's analysis of the density", "program": "our DFT code", "known_error": "In our tests on over 100 crystals, our DFT code's and VASP's mean charges of an element differed by 0.01 e in the median, and by about 0.3 e at most, in perchlorates, where our DFT code's match a calculation with all the electrons."}, "notes": ["Sites are numbered by element in the order of the structure's list, and are given only where an element's atoms differ by 0.05 e or more.", "A Bader charge is not an oxidation state: in a salt it's usually smaller, and in an alloy it also counts how the atoms share the space.", "Our own script averages the atoms' charges, and gives any maximum of the density on a bond between two like atoms of a non-metal or metalloid to those atoms.", "Electrons between the atoms, as in an electride, count as an atom's unless the density has a maximum there.", "The values leave out spin–orbit coupling."], "structure": {"cell": {"a": 4.262, "b": 13.089, "c": 3.637}, "sites": [["Ta", "2a", 0, 0, 0], ["Nb", "2c", 0.5, 0, 0.5], ["Nb", "4j", 0, 0.1746, 0.5], ["Ga", "4i", 0, 0.3424, 0]], "relaxed_in": "r²SCAN", "starting_structure": "a calculated one from the Alexandria database"}, "values": {"mean_charges_e": {"Ta": 0.14, "Nb": 0.48, "Ga": -0.79}, "charges_of_unlike_sites_e": {"Nb1": 0.43, "Nb2": 0.5}, "mean_basin_volumes_Å3": {"Ta": 17.7, "Nb": 16.4, "Ga": 17.3}}, "ground_state": {"method": "r²SCAN", "program": "our DFT code", "energy_above_hull_meV_per_atom": 95, "magnetic_order": "none"}, "run_times": {"this_property": ["Our DFT code, r²SCAN single point with Bader charges (6 atoms, 864 k-points): 21 s on 4 vCPUs (AMD EPYC)."]}}